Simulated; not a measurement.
{"formula": "PrOs2Si2", "space_group": "I4/mmm", "property": "electron–phonon coupling and superconductivity", "method": {"name": "Harmonic phonons and their coupling to the electrons by linear response in r²SCAN, without spin–orbit coupling, and then the isotropic Eliashberg equations, with an assumed μ* of 0.13, the conventional value (arXiv:cond-mat/9604124), which we take at the phonons' root mean square energy", "program": "our DFT code", "known_error": "In our tests on 39 superconductors it gave 0.3 to 5.5 times the measured transition temperature, and typically 1.3 times, on 20 its λ was typically 1.5 times the value inferred from experiment, and a few metals that hardly superconduct, or don't, got transitions of up to 12 K, but no crystal in those tests has 4f moments."}, "notes": ["The mesh of phonons stands for a supercell 12 Å wide. The electrons' smearing of 0.4 eV, with which the phonons were calculated, can hide a weak charge-density wave. For the sums over the Fermi surface, the phonons and their coupling were interpolated onto a much denser mesh.", "The 4f moments of Pr, which would break the pairs and could remove any transition, are left out. Spin–orbit coupling is left out, which may matter with Os.", "A transition temperature of zero means that none was found down to 0.1 K.", "The remaining notes are on the crystal's structure and ground state.", "Pr is calculated as trivalent, with its 4f electrons held in the core, so their moment and levels are left out. Its PAW file is pslibrary's, regenerated with an added f projector that was set by agreement with VASP.", "The ground state's values with spin–orbit coupling are our DFT code's without it, plus the changes that VASP finds in r²SCAN, since our DFT code can't add it with our PAW files that hold 4f electrons in the core."], "values": {"electron_phonon_coupling_lambda": 0.29, "lambda_by_the_element_that_moves": {"Pr": 0.08, "Os": 0.15, "Si": 0.07}, "three_lowest_branches_share_of_lambda_percent": 31, "most_strongly_coupled_share_of_the_zone_that_gives_half_of_lambda_percent": 43, "superconducting_temperature_without_4f_moments_K": 0.0, "superconducting_temperature_at_other_mu_star_without_4f_moments_K": {"0.10": 0, "0.16": 0}, "superconducting_temperature_anisotropic_without_4f_moments_K": 0.0, "sommerfeld_coefficient_with_phonon_enhancement_mJ_per_K2_per_mol_of_formula_units": 7.0, "states_of_both_spins_at_fermi_level_per_eV_per_atom": 0.46, "plasma_energy_eV": 4.7, "root_mean_square_fermi_speed_1e6_m_per_s": 0.56, "coupling_weighted_logarithmic_mean_phonon_energy_meV": 18, "coupling_weighted_root_mean_square_phonon_energy_meV": 25, "lambda_times_mean_square_phonon_energy_meV2": 180, "phonon_energy_below_which_half_of_lambda_lies_meV": 16, "highest_phonon_energy_meV": 51}, "structure": {"cell": {"a": 4.208, "c": 9.938}, "sites": [["Pr", "2a", 0, 0, 0], ["Os", "4d", 0, 0.5, 0.25], ["Si", "4e", 0, 0, 0.3645]], "relaxed_in": "r²SCAN", "starting_structure": "a measured one from the Crystallography Open Database"}, "ground_state": {"method": "r²SCAN", "program": "our DFT code", "energy_above_hull_meV_per_atom": 0, "magnetic_order_without_4f_moments": "none"}, "notes_on_the_results": {"notes": ["With an eighth of the points on the mesh for the Fermi surface, λ comes out within 1%. The full mesh's density of states is within 3% of the converged one. The phonons' own mesh wasn't refined. At q = (0.5, 0, 0.5) in the reciprocal axes of the cell that is given, where a distortion would double the primitive cell, the phonons are merely interpolated, so an instability there could be missed."]}, "run_times": {"this_property": ["Our DFT code, r²SCAN single point, 2 runs (5 atoms): 5 s (128 k-points) and 10 s (972 k-points) on 4 vCPUs (Intel Xeon).", "Our DFT code, r²SCAN relaxation (5 atoms, 512 k-points, 3 steps): 11 s on 4 vCPUs (AMD EPYC).", "Our DFT code, r²SCAN DFPT electron–phonon coupling with its ground state, Boltzmann resistivity and Eliashberg equations (5 atoms, 432 k-points, 16-point q-mesh, 8,192-point fine k- and q-mesh): 49 min on 16 vCPUs (Intel Xeon).", "Together these used 13 vCPU-hours."]}}